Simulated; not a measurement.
{"formula": "BaSr2O3", "space_group": "Immm", "property": "a calculation that gave no result", "of": {"calculation": "the study of a defect in HSE06", "settings": {"put": "Er", "on": "Sr"}}, "method": {"name": "the study of a defect in HSE06, for the crystal as relaxed in r²SCAN", "program": "VASP 6.6.1"}, "notes": ["The remaining notes are on the crystal's structure and ground state.", "The gap in r²SCAN is typically 20 to 30% too narrow, by our tests."], "structure": {"cell": {"a": 3.726, "b": 5.301, "c": 11.267}, "sites": [["Ba", "2a", 0, 0, 0], ["Sr", "4i", 0, 0, 0.3316], ["O", "2d", 0.5, 0, 0.5], ["O", "4j", 0.5, 0, 0.1783]], "relaxed_in": "r²SCAN", "starting_structure": "a calculated one from the Alexandria database"}, "ground_state": {"method": "r²SCAN", "program": "our DFT code", "energy_above_hull_meV_per_atom": 25, "magnetic_order": "none"}, "notes_on_the_results": {"notes": ["Not enough of the hybrid's runs finished soundly to give an energy."]}, "run_times": {"this_calculation": ["Our DFT code, r²SCAN single point (6 atoms, 72 k-points): 7 s on 4 vCPUs (AMD EPYC).", "Our DFT code, HSE06 single point with band energies (6 atoms, 72 k-points, bands at 1 k-point): 9 s on 16 vCPUs (AMD EPYC).", "Our DFT code, r²SCAN single point with band energies (6 atoms, 243 k-points, bands at 4 k-points): 8 s on 4 vCPUs (AMD EPYC).", "Our DFT code, r²SCAN DFPT Γ-point phonons, permittivity and Born charges with their ground state (6 atoms, 135 k-points, further k-points of its own for the field's response): 19 s on 16 vCPUs (AMD EPYC).", "pydefect, finite-size charge corrections, 9 runs: 2 to 3 s each on 4 vCPUs (AMD EPYC), summing to 25 s."]}}